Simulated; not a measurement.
{"formula": "NbI2Br2", "space_group": "Immm", "property": "band gap", "method": {"name": "HSE06, without phonons or spin–orbit coupling, but for the values that name the coupling", "program": "dft", "known_error": "We have no test on such crystals, and in our tests on other compounds of early transition metals HSE06 was usually wider than the measured gap, mostly an edge of absorption, by 0.4 to 1.0 eV."}, "notes": ["HSE06's band edges were sought on its k-mesh, at points where the ground state's bands lie at or near their edges, and where its own levels pointed to a narrower gap. So a place that symmetry doesn't fix is usually taken from those bands, and is only rough.", "The change that spin–orbit coupling makes to the gap is from HSE06 made self-consistent with it.", "Coordinates of k are in the reciprocal axes of the conventional cell."], "structure": {"cell": {"a": 7.612, "b": 8.548, "c": 10.008}, "sites": [["Nb", "4e", 0.2105, 0, 0], ["I", "4i", 0, 0, 0.2241], ["I", "4j", 0.5, 0, 0.1922], ["Br", "8n", 0.2377, 0.2887, 0]], "relaxed_in": "r²SCAN+rVV10", "starting_structure": "a calculated one from the Open Quantum Materials Database"}, "values": {"band_gap_eV": 1.7, "gap_type": "indirect", "valence_top_at": "near k = (0.12, 0.21, 0.5)", "conduction_bottom_at": "Γ", "least_direct_gap_eV": 1.74, "least_direct_gap_at": "near k = (0, 0.18, 0)", "band_gap_with_spin_orbit_eV": 1.65, "gap_type_with_spin_orbit": "direct, or nearly so", "least_direct_gap_with_spin_orbit_eV": 1.65}, "ground_state": {"method": "r²SCAN+rVV10", "program": "dft", "energy_above_hull_meV_per_atom": 0, "band_gap_eV": 1.04, "band_gap_with_spin_orbit_eV": 1.0, "magnetic_order": "none"}, "run_times": {"this_property": ["HSE06 single point with band energies, 2 runs (10 atoms): 15 s (16 k-points, bands at 2 k-points) and 45 s (48 k-points, bands at 5 k-points) on 16 vCPUs (Intel Xeon).", "HSE06+SOC single point with band energies (10 atoms, 16 k-points, bands at 2 k-points): 3.1 min on 16 vCPUs (Intel Xeon).", "Together these used 66 vCPU-minutes."]}}